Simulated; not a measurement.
{"formula": "Ba3SrP2N6", "space_group": "P-3m1", "property": "large polarons", "method": {"name": "r²SCAN, by Fröhlich's model and Feynman's solution of it, from the band masses, the Born charges and the vibrations at Γ", "program": "dft", "known_error": "In our tests on six simple semiconductors and halides, the electrons' coupling lay within 20% of the value that follows from measurements in five (listed by Devreese, arXiv:cond-mat/0004497) and was half of it in CuCl (whose measured phonon we took from memory), and holes, edges of d or f bands and compounds of Pb, Bi or Po weren't tested."}, "notes": ["Masses are in electron masses, at the polar phonons' energy from each band edge, and α is the Fröhlich coupling. The model leaves out short-range forces, which can trap a carrier whatever its α."], "caution": "Some of these results are doubtful; see the notes after them.", "structure": {"cell": {"a": 6.107, "c": 7.198}, "sites": [["Ba", "1a", 0, 0, 0], ["Ba", "2d", "1/3", "2/3", 0.2928], ["Sr", "1b", 0, 0, 0.5], ["P", "2d", "1/3", "2/3", 0.7387], ["N", "6i", 0.1842, 0.8158, 0.7308]], "relaxed_in": "r²SCAN", "starting_structure": "a calculated one from the Alexandria database"}, "values": {"electron_frohlich_coupling": null, "electron_polaron_binding_meV": null, "electron_polaron_mass_m_e": null, "hole_frohlich_coupling": null, "hole_polaron_binding_meV": null, "hole_polaron_mass_m_e": null, "mean_longitudinal_polar_phonon_meV": null}, "ground_state": {"method": "r²SCAN", "program": "dft", "energy_above_hull_meV_per_atom": 65, "magnetic_order": "none"}, "notes_on_the_results": {"notes": ["A vibration at Γ is imaginary, at 71i cm⁻¹, so the crystal would distort. That vibration's kinetic energy is 100% N.", "ε∞ is 4.43. What follows is for the undistorted crystal, and leaves out any vibration that stays imaginary with the long wave's own field. By the others, 1/ε∞ − 1/ε₀, as a mean over directions, is 0.175. The longitudinal polar modes that screen most lie between 15 and 63 meV. One mean stands for them only roughly. Of all this, only ε∞ counts as a value.", "Electrons, at Γ: the conductivity mass is 0.44, and α uses ⟨√m⟩² = 0.48. Summed over the polar modes, α is 2.40, and with a mean phonon of 37 meV the length √(ħ/2mω) is 14.6 Å. The polaron is bound by 92.6 meV, and its mass is 0.76. With the band's anisotropy, the coupling is taken to add to the polaron's mass as α = 2.70 would in a round band. None of these numbers for the electrons counts as a value, since the crystal would distort.", "Holes, at Γ: the conductivity mass is 1.0, and α uses ⟨√m⟩² = 1.2. Summed over the polar modes, α is 3.90, and with a mean phonon of 37 meV the length √(ħ/2mω) is 9.3 Å. The polaron is bound by 152 meV, and its mass is 3.4. With the band's anisotropy, the coupling is taken to add to the polaron's mass as α = 4.71 would in a round band. By direction and band, the masses run from about 0.71 to 5.6 or more, so one mass stands for them only roughly. None of these numbers for the holes counts as a value, since the crystal would distort.", "With so narrow a calculated gap, ε∞ and a light band's mass can be far off, and the polarons' values with them.", "The remaining notes are on the crystal's structure and ground state.", "At its size, the gap in r²SCAN is typically 20 to 40% too narrow, by our tests, and can be under half the real one."]}, "run_times": {"this_property": ["r²SCAN DFPT Γ-point phonons, permittivity and Born charges with their ground state (12 atoms, 5×5×5 k-mesh, further k-points of its own for the field's response): 25 s on 16 vCPUs (AMD EPYC).", "r²SCAN single point with band energies (12 atoms, 5×5×5 k-mesh, bands at 56 k-points): 42 s on 4 vCPUs (Intel Xeon).", "Together these used 9.5 vCPU-minutes."]}}